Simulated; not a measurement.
{"formula": "MoCoP", "space_group": "P2_1/m", "property": "relaxed structure and formation energy", "method": {"name": "r²SCAN", "program": "dft", "known_error": "On magnetic metals in our tests, it missed measured formation enthalpies by 0.08 eV per atom and volumes by 2% on average. Its competing phases and elements may have used any of our builds. Put on one zero, their energies agreed within 0.13 meV per atom in nine of ten, but about one magnetic run in fifty ended in another state."}, "notes": ["A learned potential took the relaxation's first steps, and DFT finished it. No distortion of lower symmetry was looked for, except any that an order of spins or orbitals brings, so the crystal may be unstable against one.", "The hull is built from a list of measured and predicted phases of these elements, in the same method. Most of those were relaxed by a learned potential and then loosely by DFT, which in a few left the potential's cell as it was.", "In our tests the cohesive energies of 22 transition metals missed by 0.4 eV per atom on average, and a compound carries its elements' errors in proportion.", "The states at the Fermi level are averaged over about 0.1 eV.", "A label such as Mo1 counts that element's sites, in the structure's order.", "The formation energy is relative to bcc Mo, ferromagnetic fcc Co (lower in r²SCAN than its usual form) and black P (measured enthalpies usually start from red P or else from white P, which lies higher).", "r²SCAN puts the magnetic metals Cr, Fe and Co too low in energy beside many of their compounds, so one that has been made can seem unstable, most of all where that element is among its competing phases. In our tests, the formation energies of CoSb, Co₂P, Zr₂Co, HfCo₂, FeGe, FeSi and Cr₃Si lay about 0.1 to 0.2 eV per atom above measured ones, but those of Pt's alloys with Cr or Fe (CrPt₃, FePt, FePt₃ and Fe₃Pt) lay about as far below."], "caution": "Some of these results are doubtful; see the notes after them.", "values": {"formation_energy_eV_per_atom": -0.544, "energy_above_hull_meV_per_atom": 13, "cohesive_energy_eV_per_atom": 5.12, "band_gap_eV": 0.0, "states_at_fermi_level_per_eV_per_atom": 0.39, "unenhanced_sommerfeld_coefficient_mJ_per_K2_per_mol_of_atoms": 0.93, "density_g_per_cm3": 8.6, "volume_Å3_per_atom": 11.97, "magnetic_order": "ferromagnetic", "kind_of_order_is_decided_in_this_method": false, "net_moment_μB_per_formula_unit": 0.09, "dimensions_of_bonding": 3, "is_polar": false, "nearest_neighbours_Å": {"Co–P": 2.16, "Mo–P": 2.32}, "neighbours": {"Mo1": "5 P (1 at 2.32, 2 at 2.58 and 2 at 2.60 Å), 7 Co at 2.64 to 2.78 Å and 3 Mo (1 at 2.99, 1 at 3.02 and 1 at 3.09 Å) [1 more P at 3.31 Å]", "Mo2": "5 P (1 at 2.38, 2 at 2.55 and 2 at 2.57 Å), 5 Co (2 at 2.73, 2 at 2.77 and 1 at 2.79 Å) and 5 Mo (3 at 3.02, 1 at 3.03 and 1 at 3.09 Å) [1 more P at 3.41 Å]", "Mo3": "5 P (1 at 2.35, 2 at 2.53 and 2 at 2.61 Å), 6 Co at 2.71 to 2.93 Å and 4 Mo (1 at 2.99 and 3 at 3.03 Å) [1 more P at 3.45 Å]", "Co1": "4 P (1 at 2.16, 1 at 2.19 and 2 at 2.38 Å), 3 Co (1 at 2.51 and 2 at 2.54 Å) and 5 Mo (2 at 2.71, 2 at 2.73 and 1 at 2.74 Å) [CoP₄ tetrahedron, uneven bonds, angles 101 to 115°]", "Co2": "4 P (1 at 2.21, 1 at 2.22 and 2 at 2.30 Å), 2 Co at 2.61 Å and 6 Mo at 2.64 to 2.79 Å [CoP₄ tetrahedron, angles 101 to 114°]", "Co3": "4 P (1 at 2.17, 1 at 2.21 and 2 at 2.34 Å), 1 Co at 2.51 Å and 7 Mo at 2.73 to 2.93 Å [CoP₄ tetrahedron, angles 98 to 114°]", "P1": "5 Co (1 at 2.16, 2 at 2.34 and 2 at 2.38 Å) and 4 Mo (1 at 2.32, 1 at 2.35 and 2 at 2.61 Å)", "P2": "3 Co (1 at 2.17, 1 at 2.19 and 1 at 2.22 Å) and 6 Mo (2 at 2.53, 2 at 2.55 and 2 at 2.58 Å) [PCo₃Mo₆ tricapped trigonal prism]", "P3": "4 Co (2 at 2.21 and 2 at 2.30 Å) and 5 Mo (1 at 2.38, 2 at 2.57 and 2 at 2.60 Å)"}, "lowest_mixture_of_other_formulas": [{"formula": "MoP", "space_group": "P-6m2", "share_of_atoms": 0.667, "formation_energy_eV_per_atom": -0.709, "structure_is_from": "the Materials Project"}, {"formula": "Co", "share_of_atoms": 0.333}], "energy_above_that_mixture_meV_per_atom": -71}, "structure": {"cell": {"a": 5.8, "b": 3.732, "c": 9.95, "beta": 90.21}, "sites": [["Mo", "2e", 0.0292, 0.25, 0.2151], ["Mo", "2e", 0.5348, 0.25, 0.1178], ["Mo", "2e", 0.6453, 0.25, 0.4155], ["Co", "2e", 0.0162, 0.25, 0.5862], ["Co", "2e", 0.1387, 0.25, 0.9578], ["Co", "2e", 0.6402, 0.25, 0.7095], ["P", "2e", 0.2398, 0.25, 0.4132], ["P", "2e", 0.2717, 0.25, 0.7489], ["P", "2e", 0.7635, 0.25, 0.9201]], "relaxed_in": "r²SCAN", "before_relaxation": {"source": "a calculated one from the Alexandria database", "space_group": "P2_1/m", "cell": {"a": 5.844, "b": 3.757, "c": 10.025, "beta": 90.24}, "sites": [["Mo", "2e", 0.0292, 0.25, 0.2149], ["Mo", "2e", 0.5356, 0.25, 0.1179], ["Mo", "2e", 0.6458, 0.25, 0.4153], ["Co", "2e", 0.0163, 0.25, 0.5864], ["Co", "2e", 0.1398, 0.25, 0.9577], ["Co", "2e", 0.64, 0.25, 0.7092], ["P", "2e", 0.2402, 0.25, 0.4135], ["P", "2e", 0.2716, 0.25, 0.7491], ["P", "2e", 0.7637, 0.25, 0.9198]]}}, "notes_on_the_results": {"notes": ["Through its 5 P, Mo1 shares edges with 5 Mo and 7 Co, and corners with 11 Mo (Mo–P–Mo 122 to 139°) and 5 Co. Through its 5 P, Mo2 shares edges with 7 Mo and 5 Co, and corners with 8 Mo (Mo–P–Mo 134 to 142°) and 8 Co. Through its 5 P, Mo3 shares edges with 6 Mo and 6 Co, and corners with 7 Mo (Mo–P–Mo 122 to 142°) and 9 Co. Through its 4 P, Co1 shares edges with 5 Mo and 3 Co, and corners with 8 Mo and 8 Co (Co–P–Co 103 to 144°). Through its 4 P, Co2 shares edges with 6 Mo and 2 Co, and corners with 9 Mo and 7 Co (Co–P–Co 109 to 125°). Through its 4 P, Co3 shares edges with 7 Mo and 1 Co, and corners with 5 Mo and 11 Co (Co–P–Co 106 to 144°).", "The crystal lies 13 meV per atom above another structure of this formula, one from the Materials Project in space group Pnma. That structure has a formation energy of −0.557 eV per atom and 11.9 Å³ per atom, and is listed with 12 atoms in its primitive cell. On its own mesh of k-points, that structure's gap is zero in r²SCAN (a full calculation may find another magnetic order, and a gap that differs by about 1 eV). The Materials Project or the COD lists a sample in that space group.", "The magnetic order is undecided, since the lowest states are too close to rank with confidence. DFT often gives a metal weak moments that the real one lacks, so this one's may not be real."]}, "run_times": {"relaxation_and_ground_state": ["The learned potential PET-OMat, first guess at the structure, which DFT may not use (18 atoms): 6 s on 4 vCPUs (AMD EPYC).", "r²SCAN single point, 2 runs (18 atoms): 27 s (144 k-points, light settings) and 33 s (48 k-points, spin-polarised) on 4 vCPUs (Intel Xeon).", "r²SCAN single point, 14 runs (spin-polarised): from 18 s (18 atoms, 144 k-points, light settings) to 2.0 min (36 atoms, 84 k-points, light settings) on 16 vCPUs (Intel Xeon), summing to 12 min.", "r²SCAN relaxation (18 atoms, 180 k-points, spin-polarised, 6 steps): 3.1 min on 16 vCPUs (Intel Xeon).", "r²SCAN single point, 2 runs (36 atoms, spin-polarised, light settings): 2.5 min (84 k-points) and 5.9 min (72 k-points) on 16 vCPUs (Intel Xeon).", "r²SCAN single point with band energies (18 atoms, 440 k-points, bands at 291 k-points, spin-polarised): 1.8 min on 16 vCPUs (Intel Xeon).", "Together these used 6.7 vCPU-hours."]}}